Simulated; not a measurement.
{"formula": "Rh3S4", "space_group": "Fd-3m", "property": "magnetic moments under pressure", "method": {"name": "r²SCAN, from cells of slightly less and more volume with the shape and atoms relaxed, at 0 K", "program": "dft", "known_error": "In our tests of r²SCAN on three strongly magnetic metals, the net moment's fall with pressure was within 12% of the measured one in two of them, but three times too small in YFe₂, and in 29 crystals whose d ln m/d ln V was 1 or more, another meta-GGA found no magnetic order in half, and typically differed by a factor of two in the rest."}, "caution": "Some of these results are doubtful; see the notes after them.", "structure": {"origin_choice": 2, "cell": {"a": 9.808}, "sites": [["Rh", "8a", 0.125, 0.125, 0.125], ["Rh", "16d", 0.5, 0.5, 0.5], ["S", "32e", 0.2583, 0.2583, 0.2583]], "relaxed_in": "r²SCAN", "starting_structure": "a guess, made by putting other elements into another crystal's structure, and relaxing or resizing it with learned potentials"}, "values": {"log_moment_slope_with_log_volume": null, "hydrostatic_bulk_modulus_GPa": null}, "ground_state": {"method": "r²SCAN", "program": "dft", "energy_above_hull_meV_per_atom": 72, "magnetic_order": "antiferromagnetic", "kind_of_order_is_decided_in_this_method": false}, "notes_on_the_results": {"notes": ["Under pressure no slope is given, since this state's structure is not its own minimum.", "Its elastic constants didn't settle whether the structure is mechanically stable, and these results are for it with its symmetry kept.", "The remaining notes are on the crystal's structure and ground state.", "The crystal lies 72 meV per atom above another structure of this formula, one from the Materials Project in space group C2/m.", "The magnetic order is undecided, since the lowest states are too close to rank with confidence. Only some starts reach its moments, and DFT often gives such a metal moments that the real one lacks, so this one's may not be real.", "Relaxing the crystal in its magnetic order failed or led to another order, so its structure is not its own minimum."]}}